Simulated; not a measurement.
{"formula": "VCoGa", "space_group": "P-62m", "property": "plasma frequency and Fermi velocity", "method": {"name": "r²SCAN", "program": "The DFT code and BoltzTraP2 26.3.1", "known_error": "In our tests on 28 metals, its plasma frequencies missed the measured ones by 13% in the median and were mostly too high, most of all in the magnets Fe and FeSn, at 1.7 and 2.6 times the measured."}, "notes": ["BoltzTraP2 interpolated the bands from 3325 irreducible k-points. The sums over the Fermi surface are at 300 K, without spin–orbit coupling. The plasma frequency is Drude's, unscreened. All electrons are taken to have one mean free path λ, which isn't calculated. Correlations that make electrons heavier are left out.", "These are the figures of the magnetic order that is given, and can change much with that order.", "The remaining notes are on the crystal's structure and ground state.", "r²SCAN puts the magnetic metals Cr, Fe and Co too low in energy beside many of their compounds, so one that has been made can seem unstable, most of all where that element is among its competing phases."], "caution": "The crystal's structure or ground state is in some doubt; see the notes after the results.", "values": {"plasma_frequency_eV": 1.56, "rms_fermi_velocity_1e5_m_per_s": 1.82, "resistivity_times_mean_free_path_1e-16_ohm_m2": 42.9, "lowest_plasma_frequency_eV": 1.37, "highest_plasma_frequency_eV": 1.65, "resistivity_times_mean_free_path_along_best_axis_1e-16_ohm_m2": 42.0, "resistivity_times_mean_free_path_along_worst_axis_1e-16_ohm_m2": 43.4}, "structure": {"cell": {"a": 6.927, "c": 2.665}, "sites": [["V", "3f", 0.3654, 0, 0], ["Co", "1a", 0, 0, 0], ["Co", "2d", "1/3", "2/3", 0.5], ["Ga", "3g", 0.7013, 0, 0.5]], "relaxed_in": "r²SCAN", "starting_structure": "a calculated one from the Alexandria database"}, "ground_state": {"method": "r²SCAN", "program": "dft", "energy_above_hull_meV_per_atom": 94, "magnetic_order": "antiferromagnetic"}, "notes_on_the_results": {"notes": ["The plasma frequency is 1.65 eV in the ab plane and 1.37 along c, with a root mean square of 1.56. On their own k-mesh, these sums have 0.34 states per eV and atom at the Fermi level.", "The resistivity times λ is 43.4 × 10⁻¹⁶ Ω m² in the ab plane and 42.0 along c, with a harmonic mean of 42.9.", "The remaining notes are on the crystal's structure and ground state.", "DFT often gives a metal weak moments that the real one lacks, so this one's may not be real."]}, "run_times": {"this_property": ["r²SCAN single point with band energies, 21 runs (18 atoms, 490 k-points, spin-polarised): from 41 s (bands at 40 k-points) to 2.7 min (bands at 415 k-points) on 16 vCPUs (AMD EPYC), summing to 41 min.", "BoltzTraP2, band interpolation and Boltzmann transport, 5 runs (18 atoms, 22 bands): from 4 s (98 irreducible k-points) to 21 s (1,260 irreducible k-points) on 4 vCPUs (AMD EPYC), summing to 43 s.", "BoltzTraP2, band interpolation and Boltzmann transport (18 atoms, 22 bands, 3,325 irreducible k-points): 86 s on 32 vCPUs (Intel Xeon).", "Together these used 12 vCPU-hours."]}}